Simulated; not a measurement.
{"formula": "Li6MgBr8", "space_group": "Fm-3m", "property": "Seebeck coefficient against doping and temperature", "of": {"carriers": "holes"}, "method": {"name": "Boltzmann equation at a constant relaxation time, on HSE06's bands with spin–orbit coupling, as our own script fitted them to its levels and r²SCAN's", "program": "The DFT code and BoltzTraP2 26.3.1", "known_error": "In our only tests with gaps over 1 eV in r²SCAN, on three oxides and TiCoSb, whose gaps reach 2.2 eV, it fell short of all 14 measured coefficients, typically by a third."}, "notes": ["BoltzTraP2 interpolated the bands from 36 k-points that symmetry leaves distinct, and misses further points near the edges by about 3 meV.", "Each mass is that of one parabolic band with as many holes and the same conductivity or Seebeck coefficient.", "While one sign of carrier conducts, the coefficient depends on how the relaxation time changes with energy, and not on its length. The second set of values has scattering in proportion to the density of states, which in doped crystals missed measurements by more, nearly always falling short, and sometimes had the wrong sign.", "Doping only moves the Fermi level in the static crystal's bands, which is crude at 10²¹ per cm³. Phonon drag and polarons are left out, and whether the crystal can be so doped or so heated isn't calculated.", "The remaining notes are on the crystal's structure and ground state.", "The gap of a halide in r²SCAN is typically 25 to 35% too narrow, by our tests."], "caution": "Some of these results are doubtful; see the notes after them.", "structure": {"cell": {"a": 10.98}, "sites": [["Li", "24d", 0, 0.25, 0.25], ["Mg", "4a", 0, 0, 0], ["Br", "8c", 0.25, 0.25, 0.25], ["Br", "24e", 0.2433, 0, 0]], "relaxed_in": "r²SCAN", "starting_structure": "a calculated one from the Materials Project"}, "values": {"net_doping_per_cm3": [1e+18, 1e+19, 1e+20, 1e+21], "seebeck_coefficient_microvolt_per_K": {"300 K": [652, 454, 261, 98], "600 K": [739, 541, 344, 157], "900 K": [787, 588, 391, 199]}, "seebeck_coefficient_with_scattering_by_density_of_states_microvolt_per_K": {"300 K": [593, 396, 206, 62], "600 K": [686, 487, 292, 113], "900 K": [736, 537, 340, 151]}, "conductivity_over_relaxation_time_1e18_per_ohm_m_s": {"300 K": [0.015, 0.15, 1.5, 14], "600 K": [0.013, 0.13, 1.3, 12], "900 K": [0.011, 0.11, 1.1, 11]}, "fermi_level_below_the_valence_band_top_eV": {"300 K": [-0.13, -0.07, -0.01, 0.09], "600 K": [-0.32, -0.2, -0.08, 0.07], "900 K": [-0.53, -0.35, -0.17, 0.03]}, "conductivity_mass_in_electron_masses": {"300 K": [1.9, 1.9, 1.9, 2.1], "600 K": [2.1, 2.1, 2.1, 2.3], "900 K": [2.5, 2.5, 2.5, 2.7]}, "seebeck_mass_in_electron_masses": {"300 K": [3.4, 3.4, 3.5, 3.5], "600 K": [3.4, 3.4, 3.4, 3.2], "900 K": [3.2, 3.2, 3.2, 3.2]}, "highest_power_factor_over_relaxation_time_1e10_W_per_m_K2_s": {"300 K": 14, "600 K": 30, "900 K": 42}, "doping_at_that_power_factor_per_cm3": {"300 K": 5e+20, "600 K": 9e+20, "900 K": 1e+21}, "seebeck_coefficient_at_that_power_factor_microvolt_per_K": {"300 K": 139, "600 K": 165, "900 K": 199}, "gap_of_these_bands_eV": 5.77}, "ground_state": {"method": "r²SCAN", "program": "dft", "energy_above_hull_meV_per_atom": 4, "magnetic_order": "none"}, "notes_on_the_results": {"notes": ["The bands are r²SCAN's, corrected by a fit to HSE06's own levels at 38 k-points. Near the edges the fit misses a point that is left out of it by about 1 meV, on average.", "The bands have a gap of 5.77 eV, against a gap of 5.40 eV in r²SCAN with spin–orbit coupling.", "Within 0.3 eV of their top, the valence bands have maxima at Γ (one valley, shared by 2 bands), at L (4 valleys, 0.20 eV lower) and at a point near k = (0.21, 0.21, 0.21) (8 valleys, 0.30 eV lower). Here k is in the reciprocal axes of the conventional cell. Valleys with a barrier of under 15 meV between them count as one.", "The highest power factor is sought among the dopings of 10¹⁷ to 10²¹ per cm³ that give the coefficient the carriers' own sign, and leave the Fermi level within 0.5 eV of the gap. At 900 K it is still rising at one of those limits."]}, "run_times": {"this_property": ["r²SCAN+SOC single point with band energies, 3 runs (15 atoms, 3×3×3 k-mesh): from 9 s (bands at 10 k-points) to 18 s (bands at 36 k-points) on 16 vCPUs (Intel Xeon), summing to 38 s.", "r²SCAN+SOC single point with band energies (15 atoms, 3×3×3 k-mesh, bands at 3 k-points): 7 s on 4 vCPUs (AMD EPYC).", "Gaussian-process model of a hybrid's correction to the bands, 3 runs: 1 to 2 s each on 4 vCPUs, summing to 5 s.", "HSE06+SOC single point with band energies, 2 runs (15 atoms, 16 k-points, light settings): 1.8 min (bands at 15 k-points) and 2.1 min (bands at 20 k-points) on 16 vCPUs (Intel Xeon).", "BoltzTraP2, band interpolation and Boltzmann transport (15 atoms, 18 bands, 36 irreducible k-points): 7 s on 4 vCPUs (AMD EPYC).", "BoltzTraP2, band interpolation and search for valleys (15 atoms, 18 bands, 36 irreducible k-points): 3 s on 4 vCPUs (AMD EPYC).", "Together these used 74 vCPU-minutes."]}}